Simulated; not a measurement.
{"formula": "Fr2Li2P2S6", "space_group": "C2/m", "property": "electric field gradients and quadrupole couplings", "method": {"name": "r²SCAN+rVV10", "program": "dft", "known_error": "In our tests on 74 crystals, 83 quadrupole couplings of various elements lay typically 10% from the measured ones, and within 25% four times in five, though small ones can be far off."}, "notes": ["The gradients are for atoms at rest. Vzz is the tensor's principal value of largest size. A coupling is the size of eQVzz/h, for the isotope's tabulated quadrupole moment Q (Stone, IAEA, INDC(NDS)-0833, 2021). A site's number counts its element's sites in the structure's order.", "We haven't compared a gradient at Fr with measurement, so the known error doesn't cover it.", "The values leave out spin–orbit coupling.", "The remaining notes are on the crystal's structure and ground state.", "Nearly all the compounds of Fr from which the hull is built are copies of like elements' compounds, so a missing competing phase is likelier than usual.", "The gap in r²SCAN+rVV10 is typically 20 to 30% too narrow, by our tests."], "caution": "Some of these results are doubtful; see the notes after them.", "structure": {"cell": {"a": 12.943, "b": 7.303, "c": 7.127, "beta": 98.52}, "sites": [["Fr", "4i", 0.1669, 0, 0.7429], ["Li", "4g", 0, 0.3108, 0], ["P", "4i", 0.4813, 0, 0.6502], ["S", "4i", 0.3811, 0, 0.1685], ["S", "8j", 0.0963, 0.2638, 0.3166]], "relaxed_in": "r²SCAN+rVV10", "starting_structure": "a guess, made by putting other elements into another crystal's structure, with its cell estimated from like compounds, by learned potentials and a fit to DFT's volumes"}, "values": {"sites": {"Fr": {"Vzz_1e21_V_per_m2": 16.7, "asymmetry": 0.22}, "Li": {"Vzz_1e21_V_per_m2": 0.181, "asymmetry": 0.89, "Vzz_axis": "along b", "isotope": "7Li", "quadrupole_coupling_size_MHz": 0.175, "highest_NQR_line_MHz": 0.098}, "P": {"Vzz_1e21_V_per_m2": 0.95, "asymmetry": 0.27}, "S1": {"Vzz_1e21_V_per_m2": 18.1, "asymmetry": 0.28, "isotope": "33S", "quadrupole_coupling_size_MHz": 30.4, "highest_NQR_line_MHz": 15.4}, "S2": {"Vzz_1e21_V_per_m2": 19.1, "asymmetry": 0.18, "isotope": "33S", "quadrupole_coupling_size_MHz": 32.0, "highest_NQR_line_MHz": 16.1}}}, "ground_state": {"method": "r²SCAN+rVV10", "program": "dft", "energy_above_hull_meV_per_atom": 22, "magnetic_order": "none"}, "notes_on_the_results": {"notes": ["Where the asymmetry is near 1, Vzz's sign and axis say little."]}, "run_times": {"this_property": ["r²SCAN+rVV10 single point with electric field gradients (12 atoms, 120 k-points): 13 s on 16 vCPUs (AMD EPYC)."]}}